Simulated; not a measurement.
{"formula": "Sc3NiRh2Sn3", "space_group": "P-62m", "property": "Mössbauer parameters", "of": {"nucleus": "119Sn"}, "method": {"name": "r²SCAN", "program": "dft", "known_error": "In our tests its isomer shifts missed 27 measured ones by 0.12 mm/s on average, and its splittings were typically a quarter off, and too large for tin(II)."}, "notes": ["The parameters are for atoms at rest. Velocities are for the γ ray of 23.87 keV. The splitting has the sign of eQVzz, for the excited level's tabulated quadrupole moment Q of −132 mb (Stone, IAEA, INDC(NDS)-0833, 2021).", "The isomer shift is against CaSnO₃ or SnO₂, from the density at the nucleus by a straight line that is fitted to the measured shifts of 27 sites. How well it ranks similar crystals hasn't been tested.", "Spin–orbit coupling is left out, which can move the gradients at and beside Sn. In our tests it moved some heavy elements' by next to nothing, and Bi's in Bi₂Se₃ by over half.", "Where the asymmetry is near 1, the signs and Vzz's axis say little."], "structure": {"cell": {"a": 7.464, "c": 3.384}, "sites": [["Sc", "3f", 0.3958, 0, 0], ["Ni", "1a", 0, 0, 0], ["Rh", "2d", "1/3", "2/3", 0.5], ["Sn", "3g", 0.7331, 0, 0.5]], "relaxed_in": "r²SCAN", "starting_structure": "a calculated one from the Open Quantum Materials Database"}, "values": {"sites": {"Sn": {"isomer_shift_mm_per_s": 1.66, "quadrupole_splitting_mm_per_s": -1.2, "Vzz_1e21_V_per_m2": 13.1, "asymmetry": 0.85, "Vzz_axis": "along c"}}}, "ground_state": {"method": "r²SCAN", "program": "dft", "energy_above_hull_meV_per_atom": 0, "magnetic_order": "none"}, "notes_on_the_results": {"notes": ["By Löwdin's projections, Sn's valence shell holds 1.39 s and 3.10 p electrons, of which the p orbital along the axis of Vzz holds 0.94 electrons, and the two across it 1.08 each on average. These counts move charge from anions to cations, so they compare only between sites with like neighbours, and to about 0.03 electron. In our tests an imbalance of under 0.2 electron followed the gradient poorly. In a few test crystals an s electron was worth about +3.6 mm/s of shift, and a p electron −0.4."]}, "run_times": {"this_property": ["r²SCAN single point with electric field gradients (9 atoms, 2,904 k-points): 21 s on 16 vCPUs (AMD EPYC).", "r²SCAN single point with electric field gradients (9 atoms, 1,539 k-points): 41 s on 4 vCPUs (AMD EPYC).", "r²SCAN single point (9 atoms, 735 k-points): 29 s on 4 vCPUs (AMD EPYC).", "Together these used 10 vCPU-minutes."]}}